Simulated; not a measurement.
{"film": "amorphous In–Zn oxide (In:Zn = 1:1)", "defect": "an oxygen vacancy", "method": "Plane-wave PAW DFT in VASP 6.6.1, with the potentials In_d, Ga_d_GW, Zn, O and H, at 450 eV, in a periodic amorphous cell of about 72 metal atoms, made self-consistent at the one k-point (¼, ¼, ¼). Each run begins with a rough one in PBEsol, which in a charged cell gives a BRMIX warning, as it starts from neutral atoms. Every run is a single point at a structure that r²SCAN relaxed in our DFT code, in a cell that a learned potential had quenched. A defect's structure is a minimum from a search about one site. It needn't be the lowest there, nor its charge the stable one. The cell has one defect for about 100 O, and a uniform background cancels any charge. Its O are matched to the perfect film's by the least movement, which also names any vacant site, and a distance from the defect is from the nearest of that site and its H. The O K edge is the absorption of X-rays by one O's 1s electron, in the dipole approximation, as the mean of three polarisations. The cell is made self-consistent, without spin, with a whole 1s electron or half of one taken from that O and from the cell, in the meta-GGA r²SCAN or LAK. With that density held, the empty levels are found at four special k-points. A line's energy is its level, plus the cost in total energy of the whole hole in the same functional, plus one constant for each method, which puts crystalline ZnO's highest peak at 537.6 eV, the median of seven published spectra, which span 1.1 eV. Lines are Gaussians, 1 eV wide at half height, and there are no vibrations or excitations of a second electron. Everything is for 528 to 548 eV. The edge is where the cross-section first reaches 0.25 Mb, the mean energy is weighted by it, and a peak is a maximum that stands out by 3% of the highest. An initial-state shift is the depth of r²SCAN's 1s level with no hole, less the mean in the perfect cell. For that, the levels of the half of the atoms that lie furthest from the defect are aligned with the perfect cell's. The O is the hydroxyl's, or at a vacancy the one within 4 Å whose level the vacancy changes most, up or down. It's compared with the O at the same site of the perfect film. A film's spectrum would be the mean over all its O. In, Ga and Zn count as bonded to O within 2.65, 2.35 and 2.5 Å, and to H within 2.45, 2.2 and 2.25, and H to O within 1.3.", "film's_making": "The film is modelled by 7 cubic, periodic and stoichiometric cells of 162 atoms, with no surface and no hydrogen of their own. A learned potential cooled each from a melt, at 10 K/ps from 1,900 to 700 K, at no pressure. 5 more of this film's cells were dropped for beginning to crystallise. r²SCAN relaxed the cells to zero pressure, though a cube keeps a shear stress of about 1 GPa, and aged them: it put a vacancy (neutral, and +2) or a proton at each O, or a hydride beside each metal atom, relaxed, undid that and relaxed again, and kept any form that was over 0.04 eV lower with no O–O or metal–metal bond. A wider search can still find lower ones. A sputtered or ALD film isn't made so, and its structure may differ.", "known_errors": "At three sites in r²SCAN with a whole hole, a 3×3×3 mesh in place of the four k-points changed the cross-section by 1% on average, and moved the edge and peaks by at most 0.1 eV, though a faint peak can come or go. No larger cell was tried, and no second code has repeated a spectrum.", "lab_check": "Six measured peaks of crystalline β-Ga₂O₃, In₂O₃ and Mg(OH)₂ were compared with our nearest ones. On the scale that we had fixed beforehand, from the highest peaks of ZnO and MgO, r²SCAN's with a whole hole were 1.0 eV off on average, or 30% of the peaks' spacing, which misses our bar of 15%. That matched different peaks of MgO, so after seeing the spectra we set the scale here on ZnO alone. On it the miss is 0.5 eV (15%) with a whole hole in either functional, which is no fresh test. Half a hole does as well on the oxides, but gives no separate first peak in the hydroxide. The heights weren't checked, and we found no measured spectrum of a film like these or of a defect.", "series": "O K edges: oxygen vacancies in amorphous In–Zn oxide (In:Zn = 1:1)", "cell": {"name": "cell 6, site 82", "atoms_with_no_defect": "In36 Zn36 O90", "side_Å": 12.78, "film's_density_g/cm³": 6.32}, "charge": "0", "metals_about_the_vacant_site_in_the_perfect_film": "In3", "atoms_within_4_Å_of_the_defect_or_described_below,_by_their_numbers_in_this_cell,_xyz_in_Å": "the vacant site: 0.00 0.00 0.00; In 1: -1.03 1.07 -1.28; In 33: 0.00 -0.42 2.27; In 28: 1.32 -0.83 -2.14; O 157: 2.05 -1.90 -0.50; O 100: -0.55 -0.41 -2.92; O 145: 1.04 -2.17 1.89; O 160: 0.67 2.57 -1.65; O 82: -0.40 1.62 2.65; Zn 51: -3.06 -0.13 0.95; O 149: -1.96 -1.20 2.23; Zn 67: 2.80 -1.24 1.20; O 143: -1.67 2.85 0.01; O 92: 2.17 0.27 2.50; O 142: -3.19 0.46 -0.97; Zn 50: 0.60 -3.32 0.45; O 112: 1.97 2.92 0.71; In 2: 2.65 1.95 -1.48; O 89: -2.47 -2.33 -1.42; Zn 71: -2.00 2.49 2.01; In 4: 0.22 3.86 0.13", "about_this_form": ["In r²SCAN this form's highest filled level lies over the conduction edge or within 0.3 eV of it, so in a larger cell the band may take its electrons.", "The perfect film here is a lower form of the cell, to which the search for this defect led."], "O": "atom 157", "is": "the most changed O within 4 Å", "neighbours_(and_how_many_O_each_metal_has)": "Zn at 1.97 Å (4 O), In at 2.09 Å (4 O), In at 2.16 Å (6 O), Zn at 2.23 Å (4 O)", "from_the_defect_Å": 2.84, "in_the_perfect_film": "Zn at 1.92 Å (4 O), In at 2.08 Å (5 O), In at 2.10 Å (6 O), Zn at 2.41 Å (5 O)", "moved_from_there_Å": 0.31, "initial-state_shift_in_r²SCAN_eV": 0.37, "of_which_the_change_from_the_perfect_film_eV": 0.55, "absorption_in_the_perfect_film": {"cross-section_in_Mb_at_every_0.5_eV_from_528_eV": {"r²SCAN, whole hole": "0.00 0.00 0.00 0.00 0.01 0.04 0.10 0.21 0.40 0.67 0.87 0.90 0.94 1.03 0.93 0.70 0.57 0.56 0.55 0.50 0.49 0.53 0.55 0.54 0.58 0.62 0.61 0.58 0.49 0.42 0.40 0.38 0.36 0.36 0.35 0.34 0.36 0.40 0.38 0.34 0.33", "r²SCAN, half a hole": "0.00 0.00 0.00 0.01 0.03 0.08 0.14 0.26 0.45 0.68 0.80 0.83 0.99 1.14 1.07 0.87 0.75 0.72 0.67 0.62 0.63 0.63 0.63 0.66 0.72 0.75 0.77 0.69 0.58 0.52 0.48 0.45 0.45 0.44 0.41 0.41 0.45 0.45 0.41 0.38 0.38", "LAK, whole hole": "0.00 0.00 0.00 0.00 0.01 0.05 0.12 0.25 0.47 0.72 0.84 0.83 0.90 0.98 0.89 0.67 0.55 0.53 0.52 0.48 0.47 0.51 0.53 0.52 0.54 0.58 0.58 0.56 0.48 0.41 0.38 0.37 0.35 0.36 0.35 0.33 0.36 0.40 0.38 0.34 0.33"}, "peaks_in_eV_(and_Mb)": {"r²SCAN, whole hole": "534.5 (1.03), 540.6 (0.62), 546.6 (0.40)", "r²SCAN, half a hole": "534.6 (1.14), 540.9 (0.77), 546.2 (0.46)", "LAK, whole hole": "534.5 (0.98), 540.7 (0.59), 546.6 (0.40)"}, "edge_eV": {"r²SCAN, whole hole": 531.62, "r²SCAN, half a hole": 531.47, "LAK, whole hole": 531.5}, "mean_energy_eV": {"r²SCAN, whole hole": 538.48, "r²SCAN, half a hole": 538.62, "LAK, whole hole": 538.44}}, "absorption_with_the_defect": {"cross-section_in_Mb_at_every_0.5_eV_from_528_eV": {"r²SCAN, whole hole": "0.00 0.00 0.00 0.00 0.01 0.06 0.18 0.33 0.45 0.62 0.83 0.93 0.96 1.03 0.94 0.76 0.63 0.55 0.49 0.45 0.42 0.44 0.49 0.54 0.57 0.58 0.52 0.48 0.46 0.44 0.42 0.42 0.46 0.48 0.44 0.39 0.35 0.37 0.39 0.39 0.35", "r²SCAN, half a hole": "0.00 0.00 0.00 0.01 0.07 0.19 0.32 0.40 0.48 0.66 0.82 0.90 1.05 1.23 1.14 0.93 0.76 0.67 0.62 0.56 0.53 0.54 0.59 0.67 0.71 0.65 0.59 0.57 0.55 0.52 0.48 0.50 0.55 0.55 0.49 0.43 0.43 0.45 0.45 0.41 0.39", "LAK, whole hole": "0.00 0.00 0.00 0.00 0.02 0.08 0.21 0.35 0.49 0.68 0.84 0.88 0.92 0.98 0.88 0.72 0.59 0.51 0.46 0.43 0.41 0.42 0.47 0.51 0.54 0.55 0.50 0.47 0.44 0.42 0.41 0.40 0.44 0.47 0.43 0.37 0.35 0.37 0.39 0.38 0.35"}, "peaks_in_eV_(and_Mb)": {"r²SCAN, whole hole": "534.5 (1.03), 540.3 (0.58), 544.4 (0.48), 547.2 (0.40)", "r²SCAN, half a hole": "534.6 (1.24), 539.9 (0.71), 544.2 (0.56)", "LAK, whole hole": "534.4 (0.98), 540.3 (0.55), 544.4 (0.47), 547.1 (0.39)"}, "edge_eV": {"r²SCAN, whole hole": 531.22, "r²SCAN, half a hole": 530.72, "LAK, whole hole": 531.15}, "mean_energy_eV": {"r²SCAN, whole hole": 538.5, "r²SCAN, half a hole": 538.46, "LAK, whole hole": 538.45}}, "change_from_the_perfect_film_eV": {"edge": {"r²SCAN, whole hole": -0.4, "r²SCAN, half a hole": -0.75, "LAK, whole hole": -0.35}, "mean energy": {"r²SCAN, whole hole": 0.02, "r²SCAN, half a hole": -0.16, "LAK, whole hole": 0.01}}, "run_times": ["r²SCAN ground state, with core levels and field gradients, in VASP, 2 runs (161 to 162 atoms): 556 to 651 s each on 16 vCPUs (AMD EPYC).", "r²SCAN single point with a core hole, and its absorption at that density, in VASP, 2 runs (161 to 162 atoms): 1,732 to 4,595 s each on 16 vCPUs (AMD EPYC, Intel Xeon).", "r²SCAN single point with half a core hole, and its absorption at that density, in VASP, 2 runs (161 to 162 atoms): 1,852 to 2,124 s each on 16 vCPUs (AMD EPYC, Intel Xeon).", "LAK single point with a core hole, and its absorption at that density, in VASP, 2 runs (161 to 162 atoms): 1,415 to 2,614 s each on 16 vCPUs (AMD EPYC, Intel Xeon).", "LAK ground state, with core levels and field gradients, in VASP, 2 runs (161 to 162 atoms): 976 to 995 s each on 16 vCPUs (AMD EPYC)."]}